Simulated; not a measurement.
{"formula": "Hf2Co17", "space_group": "R-3m", "property": "electric field gradients and quadrupole couplings", "method": {"name": "r²SCAN", "program": "dft", "known_error": "In our tests on 74 crystals, none a known magnet or with a U, 83 quadrupole couplings lay typically 10% from the measured ones, but small ones can be far off, and in four salts with nearly degenerate d orbitals Fe's Mössbauer splittings were mostly 1.6 to 3 times too large."}, "notes": ["The gradients are for atoms at rest. Vzz is the tensor's principal value of largest size. A coupling is the size of eQVzz/h, for the isotope's tabulated quadrupole moment Q (Stone, IAEA, INDC(NDS)-0833, 2021). A site's number counts its element's sites in the structure's order.", "Spin–orbit coupling is left out, which can move the gradients at and beside Hf. In our tests it moved some heavy elements' by next to nothing, and Bi's in Bi₂Se₃ by over half.", "The gradients are those of the magnetic state, whose order, uneven filling of the orbitals or slight distortion can give a site a gradient or an asymmetry that the structure's symmetry forbids. Where it makes a site's atoms differ, the largest is given. An NQR line leaves out the hyperfine field of that order, which would split it.", "The remaining notes are on the crystal's structure and ground state.", "r²SCAN puts the magnetic metals Cr, Fe and Co too low in energy beside many of their compounds, so one that has been made can seem unstable, most of all where that element is among its competing phases.", "r²SCAN can give a metal moments that are too large, or that the real one lacks, and can choose the wrong order."], "caution": "Some of these results are doubtful; see the notes after them.", "values": {"sites": {"Hf": {"Vzz_1e21_V_per_m2": 13.7, "asymmetry": 0.0, "isotope": "177Hf", "quadrupole_coupling_size_MHz": 1115, "highest_NQR_line_MHz": 239}, "Co1": {"Vzz_1e21_V_per_m2": 4.67, "asymmetry": 0.0, "Vzz_axis": "along c (towards a neighbouring Co)", "isotope": "59Co", "quadrupole_coupling_size_MHz": 47.4, "highest_NQR_line_MHz": 10.2}, "Co2": {"Vzz_1e21_V_per_m2": 7.95, "asymmetry": 0.67, "Vzz_axis": "at 63° to its shortest bond (to Co)", "isotope": "59Co", "quadrupole_coupling_size_MHz": 80.7, "highest_NQR_line_MHz": 16.5}, "Co3": {"Vzz_1e21_V_per_m2": -2.36, "asymmetry": 0.68, "Vzz_axis": "at 13° to its shortest bond (to Co)", "isotope": "59Co", "quadrupole_coupling_size_MHz": 24.0, "highest_NQR_line_MHz": 4.88}, "Co4": {"Vzz_1e21_V_per_m2": 6.02, "asymmetry": 0.85, "Vzz_axis": "at 60° to its shortest bond (to Co)", "isotope": "59Co", "quadrupole_coupling_size_MHz": 61.2, "highest_NQR_line_MHz": 12.1}}}, "structure": {"cell": {"a": 8.095, "c": 12.004}, "sites": [["Hf", "6c", 0, 0, 0.3405], ["Co", "6c", 0, 0, 0.0959], ["Co", "9d", 0.5, 0, 0.5], ["Co", "18f", 0.3033, 0, 0], ["Co", "18h", 0.1654, 0.8346, 0.4883]], "relaxed_in": "r²SCAN", "starting_structure": "a calculated one from the Alexandria database"}, "ground_state": {"method": "r²SCAN", "program": "dft", "energy_above_hull_meV_per_atom": 39, "magnetic_order": "ferromagnetic"}, "notes_on_the_results": {"notes": ["By Löwdin's projections, Co1's d orbitals hold 7.77 electrons, and dxy + dx²−y² − (dxz + dyz)/2 − dz² is +0.10, with z along the axis of Vzz; Co2's d orbitals hold 7.77 electrons, and dxy + dx²−y² − (dxz + dyz)/2 − dz² is +0.15, with z along the axis of Vzz; Co4's d orbitals hold 7.76 electrons, and dxy + dx²−y² − (dxz + dyz)/2 − dz² is +0.09, with z along the axis of Vzz. These counts move charge from anions to cations, so they compare only between sites with like neighbours, and to about 0.03 electron. A positive imbalance makes Vzz more positive, but uneven p orbitals, which aren't counted, often outweigh it.", "At Hf, a coarser mesh of k-points may change the gradient by up to a quarter, or by 0.04 × 10²¹ V/m² where it is small.", "Where the asymmetry is near 1, Vzz's sign and axis say little."]}, "run_times": {"this_property": ["r²SCAN single point with electric field gradients, 2 runs (19 atoms, spin-polarised): 79 s (400 k-points) and 3.2 min (832 k-points) on 16 vCPUs (Intel Xeon).", "r²SCAN single point (19 atoms, 400 k-points, spin-polarised): 1.8 min on 16 vCPUs (Intel Xeon).", "Together these used 1.7 vCPU-hours."]}}